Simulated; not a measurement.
{"formula": "Ti3TaCo4", "space_group": "R-3m", "property": "magnetic ground state among collinear orders", "method": {"name": "r²SCAN", "program": "dft", "known_error": "On metals of V to Ni other than oxides and halides in our tests, it told rightly whether a magnet has a net moment or is an antiferromagnet in 82 of 96, made strong magnets' net moments 14% too large on average, and gave moments to 13 of 22 that have no magnetic order. Its competing phases and elements may have used any of our builds. Put on one zero, their energies agreed within 0.13 meV per atom in nine of ten, but about one magnetic run in fifty ended in another state."}, "notes": ["The moments are spins alone, and a site's is that within a sphere whose radius is about 0.4 of its atom's shortest bond.", "A label such as Ti1 counts that element's sites, in the structure's order.", "The values with spin–orbit coupling rest on a further run, with no atom moved and the spins started along c. All the others leave it out.", "The polarisation is averaged over about 0.1 eV.", "Moments that are too large can reverse the polarisation's sign, as they do in iron.", "r²SCAN puts the magnetic metals Cr, Fe and Co too low in energy beside many of their compounds, so one that has been made can seem unstable, most of all where that element is among its competing phases.", "In our tests r²SCAN made most magnetic metals' net moments too large, a few by over half. A weak moment can be several times too large, and even a large one may not be real."], "caution": "Some of these results are doubtful; see the notes after them.", "values": {"magnetic_order": "ferromagnetic", "kind_of_order_is_decided_in_this_method": true, "net_moment_μB_per_formula_unit": 4.62, "magnetisation_T": 0.49, "site_moments_μB": {"Ti1": -0.24, "Ti2": -0.1, "Co1": 1.48, "Co2": 1.42}, "spin_polarisation_at_fermi_level_percent": 74, "with_spin_orbit": {"sizes_of_spin_moments_μB": {"Ti": {"from": 0.11, "to": 0.25}, "Co": 1.44}, "net_spin_moment_μB_per_formula_unit": 4.57}, "without_it_on_the_same_k_points": {"sizes_of_spin_moments_μB": {"Ti": {"from": 0.11, "to": 0.25}, "Co": 1.45}, "net_spin_moment_μB_per_formula_unit": 4.56}, "list_of_orders": [{"order": "parallel spins", "energy_meV_per_magnetic_atom": 0}, {"order": "spins opposed in none of the Co2–Co2 pairs at 2.99 Å, none of the Co1–Co2 pairs at 3.01 Å and all of the Co1–Co1 pairs at 3.02 Å", "energy_meV_per_magnetic_atom": 35}, {"order": "spins opposed in all of the Co2–Co2 pairs at 2.99 Å, none of the Co1–Co2 pairs at 3.01 Å and none of the Co1–Co1 pairs at 3.02 Å", "energy_meV_per_magnetic_atom": 65}]}, "structure": {"cell": {"a": 4.255, "c": 20.848}, "sites": [["Ti", "3a", 0, 0, 0], ["Ti", "6c", 0, 0, 0.251], ["Ta", "3b", 0, 0, 0.5], ["Co", "6c", 0, 0, 0.1244], ["Co", "6c", 0, 0, 0.3744]], "relaxed_in": "r²SCAN", "starting_structure": "a calculated one from the Alexandria database"}, "ground_state": {"method": "r²SCAN", "program": "dft", "energy_above_hull_meV_per_atom": 13}, "notes_on_the_results": {"notes": ["By their coarse meshes of k-points, the list's energies can be several meV off.", "This is the lowest state found from 17 collinear starts. The list's distances and energies, per Co, are from rougher runs with fewer k-points, on the structure relaxed from parallel spins. With the two compared states relaxed and with the full k-points, the best other state of short period (spins opposed in 1/3 of the Co2–Co2 pairs at 2.99 Å, 1/3 of Co1–Co2 at 3.01 Å and 1/3 of Co1–Co1 at 3.02 Å) lies 66 meV per Co higher. An order that turns over less often, as with two layers up and two down, or unevenly, as with one spin in four, lies closer to parallel spins, at +33 meV per Co with the full k-points, but isn't counted as the best other state. The list leaves out further states, from +69 up."]}}